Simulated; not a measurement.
{"formula": "Mg2HfTiN4", "space_group": "P2/m", "property": "Seebeck coefficient against doping and temperature", "of": {"carriers": "holes"}, "method": {"name": "Boltzmann equation at a constant relaxation time, on HSE06's bands with spin–orbit coupling, as our own script fitted them to its levels and r²SCAN's", "program": "The DFT code and BoltzTraP2 26.3.1", "known_error": "In our tests on 16 doped crystals with gaps under 1 eV in r²SCAN, it missed 66 measured coefficients by 20 μV/K in the median, and nine in ten by under 70."}, "notes": ["BoltzTraP2 interpolated the bands from 505 k-points that symmetry leaves distinct, and misses further points near the edges by about 2 meV.", "Each mass is that of one parabolic band with as many holes and the same conductivity or Seebeck coefficient.", "The values without an axis are for grains of all orientations side by side. In so low a symmetry the axes are the conductivity's principal ones, which are found anew at each doping and temperature.", "While one sign of carrier conducts, the coefficient depends on how the relaxation time changes with energy, and not on its length. The second set of values has scattering in proportion to the density of states, which in doped crystals missed measurements by more, nearly always falling short, and sometimes had the wrong sign.", "Doping only moves the Fermi level in the static crystal's bands, which is crude at 10²¹ per cm³. Phonon drag and polarons are left out, and whether the crystal can be so doped or so heated isn't calculated."], "values": {"net_doping_per_cm3": [1e+18, 1e+19, 1e+20, 1e+21], "seebeck_coefficient_microvolt_per_K": {"300 K": [457, 268, 129, 66], "600 K": [608, 412, 237, 117], "900 K": [698, 500, 311, 155]}, "seebeck_coefficient_with_scattering_by_density_of_states_microvolt_per_K": {"300 K": [370, 182, 52, 33], "600 K": [489, 294, 122, 54], "900 K": [571, 375, 191, 83]}, "seebeck_coefficient_by_axis_microvolt_per_K": {"best conducting": {"300 K": [446, 257, 118, 59], "600 K": [587, 391, 216, 110], "900 K": [679, 482, 294, 150]}, "second": {"300 K": [466, 277, 131, 62], "600 K": [606, 410, 231, 115], "900 K": [694, 496, 307, 156]}, "third": {"300 K": [482, 294, 170, 81], "600 K": [681, 486, 304, 128], "900 K": [747, 549, 353, 159]}}, "conductivity_over_relaxation_time_1e18_per_ohm_m_s": {"300 K": [0.049, 0.48, 4.2, 30], "600 K": [0.04, 0.4, 3.7, 31], "900 K": [0.035, 0.35, 3.4, 30]}, "conductivity_over_relaxation_time_by_axis_1e18_per_ohm_m_s": {"best conducting": {"300 K": [0.078, 0.75, 6.2, 33], "600 K": [0.056, 0.55, 5.0, 34], "900 K": [0.045, 0.44, 4.2, 34]}, "second": {"300 K": [0.055, 0.54, 5.1, 32], "600 K": [0.046, 0.46, 4.3, 33], "900 K": [0.04, 0.4, 3.8, 33]}, "third": {"300 K": [0.014, 0.14, 1.4, 26], "600 K": [0.017, 0.17, 1.9, 25], "900 K": [0.02, 0.2, 2.1, 23]}}, "undoped_seebeck_coefficient_microvolt_per_K": {"900 K": -223}, "undoped_seebeck_coefficient_with_scattering_by_density_of_states_microvolt_per_K": {"900 K": -323}, "undoped_seebeck_coefficient_by_axis_microvolt_per_K": {"best conducting": {"900 K": -232}, "second": {"900 K": -114}, "third": {"900 K": -370}}, "undoped_conductivity_over_relaxation_time_1e18_per_ohm_m_s": {"900 K": 0.0006}, "undoped_conductivity_over_relaxation_time_by_axis_1e18_per_ohm_m_s": {"best conducting": {"900 K": 0.00069}, "second": {"900 K": 0.00066}, "third": {"900 K": 0.00045}}, "undoped_carriers_of_each_sign_per_cm3": {"900 K": 6700000000000000.0}, "fermi_level_below_the_valence_band_top_eV": {"300 K": [-0.07, 0.0, 0.09, 0.25], "600 K": [-0.21, -0.09, 0.04, 0.24], "900 K": [-0.39, -0.21, -0.03, 0.21]}, "conductivity_mass_in_electron_masses": {"300 K": [0.58, 0.59, 0.67, 0.93], "600 K": [0.71, 0.71, 0.76, 0.92], "900 K": [0.81, 0.81, 0.83, 0.93]}, "seebeck_mass_in_electron_masses": {"300 K": [0.75, 0.79, 1.1, 2.3], "600 K": [1.2, 1.2, 1.4, 2.2], "900 K": [1.6, 1.6, 1.7, 2.1]}, "highest_power_factor_over_relaxation_time_1e10_W_per_m_K2_s": {"300 K": 13, "600 K": 42, "900 K": 73}, "doping_at_that_power_factor_per_cm3": {"300 K": 1e+21, "600 K": 1e+21, "900 K": 1e+21}, "seebeck_coefficient_at_that_power_factor_microvolt_per_K": {"300 K": 66, "600 K": 117, "900 K": 155}, "with_a_coefficient_of_at_least_100_microvolt_per_K": {"highest_power_factor_over_relaxation_time_1e10_W_per_m_K2_s": {"300 K": 8.0}, "doping_at_that_power_factor_per_cm3": {"300 K": 2e+20}, "seebeck_coefficient_at_that_power_factor_microvolt_per_K": {"300 K": 101}}, "gap_of_these_bands_eV": 1.54}, "structure": {"cell": {"a": 5.363, "b": 3.103, "c": 5.36, "beta": 109.45}, "sites": [["Mg", "1a", 0, 0, 0], ["Mg", "1e", 0.5, 0.5, 0], ["Hf", "1f", 0, 0.5, 0.5], ["Ti", "1g", 0.5, 0, 0.5], ["N", "2m", 0.2532, 0, 0.7356], ["N", "2n", 0.2639, 0.5, 0.2685]], "relaxed_in": "r²SCAN", "starting_structure": "a calculated one from the Alexandria database"}, "ground_state": {"method": "r²SCAN", "program": "dft", "energy_above_hull_meV_per_atom": 30, "magnetic_order": "none"}, "notes_on_the_results": {"notes": ["The bands are r²SCAN's, corrected by a fit to HSE06's own levels at 66 k-points. Near the edges the fit misses a point that is left out of it by about 2 meV, on average.", "The bands have a gap of 1.54 eV, against a gap of 0.88 eV in r²SCAN with spin–orbit coupling.", "Within 0.3 eV of their top, the valence bands have maxima at Γ (one valley), at Γ (one valley, 0.07 eV lower) and at a point near k = (0.07, 0, −0.03) (one valley, 0.26 eV lower). Here k is in the reciprocal axes of the conventional cell. Valleys with a barrier of under 15 meV between them count as one.", "The undoped values hang on the gap, and the coefficient above all on the assumption that electrons and holes have the same relaxation time. At 900 K they hold only for a perfect crystal, since a real one's defects can outnumber so few carriers. At 300 and 600 K the gap is too wide for the sums to give them.", "The highest power factor is sought among the dopings of 10¹⁷ to 10²¹ per cm³ that give the coefficient the carriers' own sign, and leave the Fermi level within 0.5 eV of the gap. At 300, 600 and 900 K it is still rising at one of those limits. At 300 K its coefficient is under 100 μV/K in size, so the carriers' own conduction of heat would leave a poor thermoelectric.", "The remaining notes are on the crystal's structure and ground state.", "At its size, the gap in r²SCAN is typically 20 to 40% too narrow, by our tests, and can be under half the real one."]}, "run_times": {"this_property": ["r²SCAN+SOC single point with band energies, 7 runs (8 atoms, 240 k-points): from 6 s (bands at 8 k-points) to 18 s (bands at 118 k-points) on 16 vCPUs, summing to 76 s.", "Gaussian-process model of a hybrid's correction to the bands, 3 runs: 1 to 2 s each on 4 vCPUs (Intel Xeon), summing to 4 s.", "HSE06+SOC single point with band energies, 2 runs (8 atoms, 54 k-points, light settings): 21 s (bands at 26 k-points) and 37 s (bands at 20 k-points) on 16 vCPUs.", "BoltzTraP2, band interpolation and Boltzmann transport (8 atoms, 5 bands, 505 irreducible k-points): 8 s on 4 vCPUs (Intel Xeon).", "BoltzTraP2, band interpolation and search for valleys (8 atoms, 5 bands, 505 irreducible k-points): 7 s on 4 vCPUs (Intel Xeon).", "Together these used 37 vCPU-minutes."]}}